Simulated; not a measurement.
{"formula": "LuVO4", "space_group": "I4_1/a", "property": "Seebeck coefficient against doping and temperature", "of": {"carriers": "electrons"}, "method": {"name": "Boltzmann equation at a constant relaxation time, on HSE06's bands with spin–orbit coupling, as our own script fitted them to its levels and r²SCAN's", "program": "The DFT code and BoltzTraP2 26.3.1"}, "notes": ["BoltzTraP2 interpolated the bands from 117 k-points that symmetry leaves distinct, and misses further points near the edges by about 1 meV.", "Each mass is that of one parabolic band with as many electrons and the same conductivity or Seebeck coefficient.", "The values without an axis are for grains of all orientations side by side.", "While one sign of carrier conducts, the coefficient depends on how the relaxation time changes with energy, and not on its length. The second set of values has scattering in proportion to the density of states, which in doped crystals missed measurements by more, nearly always falling short, and sometimes had the wrong sign.", "Doping only moves the Fermi level in the static crystal's bands, which is crude at 10²¹ per cm³. Phonon drag and polarons are left out, and whether the crystal can be so doped or so heated isn't calculated.", "The remaining notes are on the crystal's structure and ground state.", "A real form can lie above another if it is made at high pressure or temperature. DFT can also misrank two forms, as r²SCAN puts rutile above anatase, and hcp Co above bcc.", "In our tests on thirteen oxides of pentavalent V, the gap in r²SCAN was from 13% narrower than the measured one to 30% wider, and more often wider."], "caution": "Some of these results are doubtful; see the notes after them.", "values": {"net_doping_per_cm3": [1e+18, 1e+19, 1e+20, 1e+21], "seebeck_coefficient_microvolt_per_K": {"300 K": [-613, -416, -225, -81], "600 K": [-722, -524, -328, -159], "900 K": [-790, -592, -395, -210]}, "seebeck_coefficient_with_scattering_by_density_of_states_microvolt_per_K": {"300 K": [-553, -356, -169, -27], "600 K": [-646, -447, -252, -76], "900 K": [-707, -509, -312, -126]}, "seebeck_coefficient_by_axis_microvolt_per_K": {"a": {"300 K": [-614, -417, -226, -83], "600 K": [-724, -526, -331, -161], "900 K": [-792, -593, -396, -211]}, "c": {"300 K": [-606, -408, -216, -62], "600 K": [-703, -505, -309, -139], "900 K": [-778, -580, -384, -203]}}, "conductivity_over_relaxation_time_1e18_per_ohm_m_s": {"300 K": [0.012, 0.12, 1.1, 9.5], "600 K": [0.0093, 0.093, 0.91, 7.8], "900 K": [0.007, 0.07, 0.69, 6.1]}, "conductivity_over_relaxation_time_by_axis_1e18_per_ohm_m_s": {"a": {"300 K": [0.015, 0.15, 1.5, 13], "600 K": [0.012, 0.12, 1.2, 10], "900 K": [0.0093, 0.093, 0.92, 8.3]}, "c": {"300 K": [0.0045, 0.045, 0.44, 3.2], "600 K": [0.0032, 0.032, 0.31, 2.4], "900 K": [0.0022, 0.022, 0.22, 1.9]}}, "fermi_level_above_the_conduction_band_bottom_eV": {"300 K": [-0.12, -0.06, 0.01, 0.12], "600 K": [-0.31, -0.19, -0.06, 0.08], "900 K": [-0.52, -0.35, -0.17, 0.03]}, "conductivity_mass_in_electron_masses": {"300 K": [2.4, 2.4, 2.5, 3.0], "600 K": [3.0, 3.0, 3.1, 3.6], "900 K": [4.0, 4.0, 4.1, 4.6]}, "seebeck_mass_in_electron_masses": {"300 K": [2.5, 2.5, 2.6, 2.8], "600 K": [2.9, 2.9, 3.0, 3.3], "900 K": [3.3, 3.3, 3.3, 3.5]}, "highest_power_factor_over_relaxation_time_1e10_W_per_m_K2_s": {"300 K": 6.9, "600 K": 20, "900 K": 27}, "doping_at_that_power_factor_per_cm3": {"300 K": 3e+20, "600 K": 1e+21, "900 K": 1e+21}, "seebeck_coefficient_at_that_power_factor_microvolt_per_K": {"300 K": -137, "600 K": -159, "900 K": -210}, "gap_of_these_bands_eV": 4.17}, "structure": {"origin_choice": 2, "cell": {"a": 4.97, "c": 10.991}, "sites": [["Lu", "4a", 0, 0.25, 0.125], ["V", "4b", 0, 0.25, 0.625], ["O", "16f", 0.1502, 0.006, 0.2938]], "relaxed_in": "r²SCAN", "starting_structure": "a calculated one from the Materials Project"}, "ground_state": {"method": "r²SCAN", "program": "dft", "energy_above_hull_meV_per_atom": 21, "magnetic_order": "none"}, "notes_on_the_results": {"notes": ["The bands are r²SCAN's, corrected by a fit to HSE06's own levels at 38 k-points. Near the edges the fit misses a point that is left out of it by about 6 meV, on average.", "The bands have a gap of 4.17 eV, against a gap of 2.93 eV in r²SCAN with spin–orbit coupling.", "Within 0.3 eV of their bottom, the conduction bands have minima at Γ (one valley), at a point near k = (0.55, 0.38, 0.21) (one valley, 0.24 eV higher) and at the zone-boundary point k = (0.5, 0.5, 0) (2 valleys, 0.28 eV higher). Here k is in the reciprocal axes of the conventional cell. Valleys with a barrier of under 15 meV between them count as one.", "The highest power factor is sought among the dopings of 10¹⁷ to 10²¹ per cm³ that give the coefficient the carriers' own sign, and leave the Fermi level within 0.5 eV of the gap. At 600 and 900 K it is still rising at one of those limits.", "The remaining notes are on the crystal's structure and ground state.", "The crystal's relaxation began in space group C2/c with 12 atoms in the primitive cell, and ended within 0.03 Å of the higher symmetry of space group I4_1/a.", "The crystal lies 21 meV per atom above another structure of this formula, a measured one (COD 9013518) in space group I4_1/amd."], "on_the_method": {"known_error": "In our only tests with gaps over 1 eV in r²SCAN, on three oxides and TiCoSb, whose gaps reach 2.2 eV, it fell short of all 14 measured coefficients, typically by a third."}}, "run_times": {"this_property": ["r²SCAN+SOC single point with band energies, 4 runs (12 atoms, 75 k-points): from 7 s (bands at 8 k-points) to 14 s (bands at 49 k-points) on 16 vCPUs (AMD EPYC), summing to 42 s.", "Gaussian-process model of a hybrid's correction to the bands, 3 runs: 1 to 2 s each on 4 vCPUs (Intel Xeon), summing to 4 s.", "HSE06+SOC single point with band energies, 2 runs (12 atoms, 32 k-points, light settings): 74 s (bands at 12 k-points) and 85 s (bands at 18 k-points) on 16 vCPUs (AMD EPYC).", "BoltzTraP2, band interpolation and Boltzmann transport (12 atoms, 10 bands, 117 irreducible k-points): 8 s on 4 vCPUs (Intel Xeon).", "BoltzTraP2, band interpolation and search for valleys (12 atoms, 10 bands, 117 irreducible k-points): 2 s on 4 vCPUs (Intel Xeon).", "Together these used 55 vCPU-minutes."]}}